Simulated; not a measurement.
{"formula": "Cu2SnTe3", "space_group": "Imm2", "property": "surface energy and work function", "of": {"face": "(0 1 0)", "termination": "Te, with Cu at 0.13 Å beneath it as cut"}, "method": {"name": "r²SCAN+rVV10 on a slab", "program": "dft", "known_error": "In our r²SCAN tests, work functions were 0.2 eV too low on average and up to 0.7 (37 faces of 16 crystals), and five elements' mean surface energies within 21% of measurement; compounds' are untested."}, "notes": ["The surface stress is rough: in our test on one face of a metal, it went from 0.8 to 1.9 N/m with the mesh and the thickness.", "The cut breaks 7.6 Cu–Te (2.56 Å) bonds per nm², for the two new faces together.", "The slab is bare and stoichiometric. A learned potential (PET-OMat) chose its cut and starting positions, from which r²SCAN+rVV10 relaxed it. A reconstruction may have been missed, and no other thickness was tried.", "The values leave out spin–orbit coupling.", "The remaining notes are on the crystal's structure and ground state.", "r²SCAN+rVV10 puts Cu's and Ag's filled d levels too high, so such a compound's gap is typically 0.6 to 1.1 eV too narrow, and can close."], "values": {"surface_energy_J_per_m2": 0.44, "work_function_eV": 4.55, "tensile_surface_stress_averaged_over_directions_N_per_m": 0.1, "outer_atoms_move_out_from_slab_middle_A": {"Te": 0.1}}, "structure": {"cell": {"a": 4.337, "b": 12.916, "c": 6.045}, "sites": [["Cu", "4d", 0, 0.3297, 0], ["Sn", "2a", 0, 0, 0.0269], ["Te", "2b", 0, 0.5, 0.2202], ["Te", "4d", 0, 0.1801, 0.2776]], "relaxed_in": "r²SCAN+rVV10", "starting_structure": "a calculated one from the Materials Project", "slab": {"atoms": 12, "thickness_A": 12.9, "surface_cell": {"a": 4.34, "b": 6.04, "gamma": 90.0}}}, "ground_state": {"method": "r²SCAN+rVV10", "program": "dft", "energy_above_hull_meV_per_atom": 18, "magnetic_order": "none"}, "run_times": {"this_property": ["The learned potential PET-OMat, first guess at the structure, which DFT may not use (6 atoms): 12 s on 4 vCPUs (AMD EPYC).", "The learned potential PET-OMat, screening and relaxations of candidate slabs, 3 runs (at most 112 atoms): from 34 s (1 face) to 3.9 min (14 faces) on 16 vCPUs (AMD EPYC), summing to 5.7 min.", "r²SCAN+rVV10 relaxation in a fixed cell, 4 runs (cell with vacuum): from 52 s (12 atoms, 54 k-points, 4 steps) to 17 min (36 atoms, 27 k-points, 5 steps) on 16 vCPUs (AMD EPYC), summing to 29 min.", "r²SCAN+rVV10 single point, 8 runs: from 21 s (12 atoms, 117 k-points, cell with vacuum) to 3.7 min (18 atoms, 104 k-points, cell with vacuum) on 16 vCPUs, summing to 13 min.", "Together these used 13 vCPU-hours.", "These runs were for 4 cuts of its faces together."]}}